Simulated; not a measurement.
{"formula": "CaLaPdSi2", "space_group": "C2/m", "property": "electric field gradients and quadrupole couplings", "method": {"name": "r²SCAN", "program": "our DFT code", "known_error": "In our tests on 74 crystals, 83 quadrupole couplings of various elements lay typically 10% from the measured ones, and within 25% four times in five, though small ones can be far off."}, "notes": ["The gradients are for atoms at rest. Vzz is the tensor's principal value of largest size. A coupling is the size of eQVzz/h, for the isotope's tabulated quadrupole moment Q (Stone, IAEA, INDC(NDS)-0833, 2021). A site's number counts its element's sites in the structure's order.", "The gradient at Pd is what is left of large parts that cancel. In our repeats of gradients over 0.3 × 10²¹ V/m² that passed our other checks, our DFT code's and VASP's sizes differed by over a quarter at 3 of 36 sites of Pd and 12 of 55 of Pt."], "caution": "Some of these results are doubtful; see the notes after them.", "values": {"sites": {"Ca": {"Vzz_1e21_V_per_m2": -1.35, "asymmetry": 0.08, "isotope": "43Ca", "quadrupole_coupling_size_MHz": 1.33, "highest_NQR_line_MHz": 0.285}, "La": {"Vzz_1e21_V_per_m2": -6.97, "asymmetry": 0.44, "Vzz_axis": "at 32° to its shortest bond (to Pd)", "isotope": "139La", "quadrupole_coupling_size_MHz": 34.7, "highest_NQR_line_MHz": 7.29}, "Pd": {"Vzz_1e21_V_per_m2": 16.6, "asymmetry": 0.16, "isotope": "105Pd", "quadrupole_coupling_size_MHz": 264, "highest_NQR_line_MHz": 78.9}, "Si1": {"Vzz_1e21_V_per_m2": 0.83, "asymmetry": 0.99}, "Si2": {"Vzz_1e21_V_per_m2": 1.34, "asymmetry": 0.63}}}, "structure": {"cell": {"a": 11.009, "b": 4.308, "c": 10.889, "beta": 117.06}, "sites": [["Ca", "4i", 0.0981, 0, 0.4006], ["La", "4i", 0.2899, 0, 0.8458], ["Pd", "4i", 0.4378, 0, 0.1849], ["Si", "4i", 0.041, 0, 0.9172], ["Si", "4i", 0.3951, 0, 0.3922]], "relaxed_in": "r²SCAN", "starting_structure": "a calculated one from the Open Quantum Materials Database"}, "ground_state": {"method": "r²SCAN", "program": "our DFT code", "energy_above_hull_meV_per_atom": 25, "magnetic_order": "none"}, "notes_on_the_results": {"notes": ["At Ca, Pd, Si1 and Si2, a coarser mesh of k-points may change the gradient by up to a quarter, or by 0.04 × 10²¹ V/m² where it is small.", "Where the asymmetry is near 1, Vzz's sign and axis say little."]}, "run_times": {"this_property": ["Our DFT code, r²SCAN single point with electric field gradients, 2 runs (10 atoms): 25 s (960 k-points) and 26 s (1,920 k-points) on 16 vCPUs (AMD EPYC)."]}}